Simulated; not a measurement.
{"material": "amorphous Al₈₉Y₁₁ oxide", "family": "amorphous high-κ oxides", "design": {"base": "Al", "second": "Y", "second_percent": 11, "third": null, "third_percent": 0, "fourth": null, "fourth_percent": 0, "nitrogen": 0}, "nominal_atomic_percent": {"Al": 35.6, "O": 60.0, "Y": 4.4}, "method": "One cell of this glass, which learned potentials quenched from the melt and DFT then relaxed. One cell's values scatter about the glass's. Springs kept the hot anions from pairing. So fast a quench leaves more disorder than a real glass has, and the composition may really crystallise or unmix. VASP then calculated the cells in r²SCAN+rVV10 at one k-point, without spin. A cell counts as relaxed if no force is over 0.15 eV/Å. A learned potential proposes how the ions follow a strain or a field, and directions in which it slides are pinned. That can leave one cell's modulus a fifth too high. The moduli are Voigt's averages, an upper bound. Neighbours are counted within 1.32 times the cation's usual distance to its three nearest anions, and their means are over the cations. The mean bond length averages each kind of bond's median. The formation energy is from the elements' crystals and molecules, whose runs had their own cutoff and k-meshes, with no correction. The electrons' responses are plain r²SCAN's. The spectrum is of independent electrons on a finer mesh, with the empty bands raised by HSE06's shift. Tauc's line is fitted where α is 30,000 to 200,000 per cm, and no gap is given where it ends well below the cells' lowest transitions. The index is at 633 nm, from ε∞ in a finite field, with that spectrum's dispersion.", "check_against_measurements": {"summary": "Against measurements on dense films and bulk glasses of oxides and oxynitrides, this method's mean error, and its root-mean-square error in a change, were: density 1% low and 5% (45 cases); Young's modulus 18% low and 21% (29 cases); index 1% high and 3% (34 cases); dielectric constant κ 3% low and 37% (76 cases); Tauc gap 13% low and 23% (31 cases, and 1 with no value). Over amorphous materials of all sorts, they were 1% high and 2% for 50 bond lengths, and 1% high and 13% for 53 coordination numbers. No formation energy or thermal conductivity was compared.", "properties": {"density": {"bar": "met", "least_change_taken_as_resolved": "12%"}, "Young's modulus": {"bar": "missed, with an error in a change of 21% (23% among films), against a bar of 11% and 64% for predicting no change", "least_change_taken_as_resolved": "26%"}, "refractive index": {"bar": "missed, with an error in a change of 4.1% among films, against a bar of 3.5% and 19% for predicting no change", "least_change_taken_as_resolved": "7%"}, "dielectric constant κ": {"bar": "missed, with an error in a change of 37% (45% among films), against a bar of 15% and 90% for predicting no change", "least_change_taken_as_resolved": "57%"}, "Tauc gap": {"bar": "missed, with an error in a change of 23%, against a bar of 9% and 39% for predicting no change", "least_change_taken_as_resolved": "26%"}, "mean bond length": {"bar": "missed, with an error in a change of 2.7% among films, against a bar of 2% and 22% for predicting no change", "least_change_taken_as_resolved": "4%"}, "mean coordination number": {"bar": "missed, with an error in a change of 13% (15% among films), against a bar of 10% and 69% for predicting no change", "least_change_taken_as_resolved": "17%"}}}, "atoms_in_the_cell": {"Al": 35, "O": 60, "Y": 5}, "density_g_per_cm3": 3.287, "youngs_modulus_gpa": 123.147, "mean_coordination": 4.625, "mean_bond_length_angstrom": 1.885, "formation_energy_ev_per_atom": -3.285, "static_dielectric_constant": 8.534, "refractive_index": 1.691, "tauc_gap_ev": 5.597, "bulk_modulus_gpa": 87.764, "shear_modulus_gpa": 48.631, "electronic_dielectric_constant": 2.813, "hse06_gap_between_levels_at_gamma_ev": 5.025, "failures": [], "structure_from_the_learned_potential": {"cubic_cell_side_angstrom": 10.598, "positions_angstrom": {"Al": [[2.947, 3.697, 8.437], [6.589, 9.527, 4.679], [5.625, 6.846, 6.072], [4.655, 8.831, 7.548], [4.17, 0.462, 9.495], [10.331, 7.683, 7.843], [2.554, 6.704, 7.989], [4.867, 5.752, 9.051], [8.827, 5.645, 1.519], [6.897, 8.171, 2.398], [4.463, 2.86, 0.289], [0.308, 4.04, 5.388], [2.136, 2.95, 2.831], [9.694, 2.739, 2.972], [0.295, 6.617, 4.872], [7.564, 3.228, 0.952], [3.144, 0.074, 3.877], [0.574, 0.267, 2.526], [1.74, 9.053, 6.166], [2.693, 9.491, 1.011], [6.04, 5.686, 1.184], [9.397, 9.134, 3.873], [0.505, 7.589, 2.288], [10.594, 0.315, 8.063], [7.706, 4.397, 9.123], [6.985, 1.436, 9.13], [6.975, 1.86, 3.514], [5.513, 8.506, 10.301], [2.922, 0.95, 6.811], [1.376, 1.845, 0.061], [3.109, 5.101, 5.502], [4.691, 4.012, 3.005], [8.451, 5.663, 6.638], [10.511, 3.26, 8.207], [9.204, 0.705, 5.348]], "O": [[3.243, 5.112, 7.332], [10.411, 10.559, 4.276], [6.669, 8.986, 0.886], [1.302, 3.99, 9.041], [0.402, 7.92, 6.161], [3.736, 0.955, 5.267], [5.469, 1.523, 10.079], [3.968, 9.516, 10.387], [10.382, 6.332, 1.229], [9.977, 1.393, 1.887], [8.3, 9.651, 5.389], [1.412, 0.055, 6.956], [6.922, 5.77, 5.881], [3.961, 4.189, 9.815], [1.363, 3.267, 1.17], [5.958, 3.22, 3.965], [3.795, 2.863, 1.958], [1.419, 5.38, 5.633], [9.049, 4.39, 7.968], [9.269, 0.785, 7.056], [3.484, 2.527, 7.274], [2.515, 9.222, 4.651], [2.04, 7.874, 1.293], [4.185, 6.414, 5.13], [9.646, 5.301, 5.387], [10.369, 9.272, 2.145], [8.03, 0.111, 9.568], [3.656, 9.762, 2.462], [3.03, 1.77, 9.965], [5.59, 6.732, 10.455], [6.244, 0.641, 4.515], [1.486, 0.194, 0.845], [7.39, 6.513, 2.117], [5.854, 8.752, 6.163], [9.759, 7.45, 3.744], [7.919, 5.139, 0.099], [8.621, 2.044, 4.288], [5.915, 3.88, 1.08], [1.942, 1.197, 3.234], [8.689, 7.192, 7.533], [4.704, 5.703, 2.385], [0.228, 1.676, 9.208], [5.745, 8.294, 3.674], [3.255, 3.919, 4.159], [5.924, 9.198, 8.776], [6.61, 1.298, 7.449], [1.513, 6.797, 3.548], [7.312, 1.669, 1.812], [7.895, 9.477, 3.013], [2.898, 8.26, 7.227], [0.4, 2.853, 6.602], [0.523, 3.401, 3.748], [3.244, 6.532, 9.562], [3.981, 10.549, 7.825], [6.17, 4.671, 8.464], [5.017, 7.012, 7.74], [10.121, 9.285, 8.494], [8.751, 3.959, 2.134], [7.88, 2.774, 9.859], [0.882, 6.653, 8.611]], "Y": [[3.581, 7.563, 3.298], [5.411, 2.25, 6.004], [1.598, 5.6, 0.01], [8.45, 10.483, 1.026], [7.859, 9.503, 7.687]]}}, "structure_relaxed_by_dft": {"cubic_cell_side_angstrom": 10.587, "positions_angstrom": {"Al": [[2.952, 3.699, 8.433], [6.593, 9.517, 4.667], [5.619, 6.857, 6.053], [4.64, 8.831, 7.538], [4.169, 0.459, 9.48], [10.311, 7.663, 7.842], [2.553, 6.695, 7.979], [4.873, 5.755, 9.029], [8.814, 5.639, 1.531], [6.883, 8.158, 2.4], [4.457, 2.851, 0.286], [0.313, 4.028, 5.391], [2.142, 2.952, 2.831], [9.691, 2.738, 2.972], [0.292, 6.598, 4.868], [7.558, 3.224, 0.952], [3.134, 0.065, 3.865], [0.575, 0.266, 2.52], [1.725, 9.04, 6.161], [2.677, 9.47, 0.992], [6.041, 5.676, 1.168], [9.394, 9.12, 3.881], [0.496, 7.571, 2.287], [10.577, 0.311, 8.07], [7.714, 4.4, 9.112], [6.984, 1.434, 9.12], [6.969, 1.867, 3.515], [5.504, 8.504, 10.287], [2.895, 0.96, 6.8], [1.375, 1.847, 0.068], [3.11, 5.094, 5.501], [4.694, 4.011, 2.99], [8.431, 5.656, 6.623], [10.513, 3.258, 8.206], [9.201, 0.712, 5.355]], "O": [[3.25, 5.109, 7.327], [10.397, 10.557, 4.272], [6.658, 8.978, 0.89], [1.31, 3.991, 9.041], [0.391, 7.902, 6.157], [3.712, 0.946, 5.256], [5.468, 1.519, 10.069], [3.957, 9.502, 10.367], [10.36, 6.33, 1.214], [9.969, 1.395, 1.884], [8.299, 9.64, 5.39], [1.399, 0.045, 6.956], [6.919, 5.787, 5.836], [3.99, 4.183, 9.792], [1.366, 3.269, 1.176], [5.944, 3.217, 3.967], [3.797, 2.85, 1.956], [1.42, 5.372, 5.634], [9.049, 4.382, 7.952], [9.254, 0.785, 7.064], [3.472, 2.531, 7.262], [2.499, 9.205, 4.643], [2.027, 7.851, 1.278], [4.174, 6.413, 5.126], [9.636, 5.286, 5.383], [10.367, 9.255, 2.16], [8.024, 0.108, 9.564], [3.634, 9.743, 2.446], [3.031, 1.773, 9.958], [5.596, 6.732, 10.434], [6.241, 0.638, 4.505], [1.476, 0.186, 0.834], [7.375, 6.505, 2.116], [5.846, 8.755, 6.152], [9.749, 7.431, 3.741], [7.903, 5.131, 0.109], [8.615, 2.043, 4.284], [5.909, 3.871, 1.095], [1.942, 1.195, 3.221], [8.666, 7.176, 7.535], [4.687, 5.7, 2.358], [0.23, 1.677, 9.208], [5.731, 8.282, 3.677], [3.253, 3.922, 4.148], [5.908, 9.208, 8.766], [6.605, 1.293, 7.44], [1.508, 6.766, 3.535], [7.305, 1.669, 1.814], [7.884, 9.459, 3.026], [2.89, 8.25, 7.217], [0.422, 2.841, 6.604], [0.53, 3.396, 3.751], [3.252, 6.528, 9.551], [3.96, 10.544, 7.809], [6.189, 4.698, 8.448], [5.01, 7.016, 7.721], [10.111, 9.266, 8.489], [8.743, 3.952, 2.134], [7.876, 2.776, 9.846], [0.884, 6.646, 8.608]], "Y": [[3.568, 7.547, 3.287], [5.396, 2.219, 5.99], [1.607, 5.619, 0.027], [8.436, 10.472, 1.032], [7.846, 9.49, 7.683]]}}, "run_times": ["melt and quench on the learned potential PET-MAD-S 1.6 (with VASP's single points, to correct its pressure), 6 runs (100 atoms): 3,550 to 8,076 s each on 4 vCPUs (AMD EPYC, Intel Xeon).", "r²SCAN+rVV10 relaxation in VASP, 6 runs (100 atoms): 233 to 425 s each on 16 vCPUs (AMD EPYC, Intel Xeon).", "r²SCAN response to a field in VASP, 4 runs (100 atoms): 595 to 1,745 s each on 16 vCPUs (AMD EPYC, Intel Xeon).", "r²SCAN+rVV10 force constants in VASP, 4 runs (100 atoms): 400 to 437 s each on 16 vCPUs (AMD EPYC, Intel Xeon).", "r²SCAN+rVV10 elastic constants in VASP, 6 runs (100 atoms): 539 to 1,568 s each on 16 vCPUs (AMD EPYC, Intel Xeon).", "HSE06 levels in VASP, 4 runs (100 atoms): 137 to 217 s each on 16 vCPUs (AMD EPYC).", "r²SCAN optical spectrum in VASP, 4 runs (100 atoms): 517 to 775 s each on 16 vCPUs (AMD EPYC)."]}